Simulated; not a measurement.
{"formula": "Mn2Am2O7", "space_group": "Fd-3m", "property": "relaxed structure and formation energy", "method": {"name": "r²SCAN+U (U = 1.7 eV on Mn)", "program": "dft", "known_error": "On oxides and halides with a U in our tests, it missed measured formation enthalpies by 0.03 eV per atom and volumes by 1% on average."}, "notes": ["DFT took every step of the relaxation. No distortion of lower symmetry was looked for, except any that an order of spins or orbitals brings, so the crystal may be unstable against one.", "The values with spin–orbit coupling rest on a further run, with no atom moved and the spins started along c. All the others leave it out. With Pa to Cm we haven't tested the coupling's effect on the formation energy against measurement, and it can differ much between functionals and between programs.", "The hull is built from a list of measured and predicted phases of these elements, in the same method. Most of those were relaxed by a learned potential and then loosely by DFT, which in a few left the potential's cell as it was.", "The energies of the metals with a U, and of O₂, F₂ and Cl₂, each have a shift that is fitted to measured formation enthalpies.", "The density takes Am's mass number as 243.", "The states at the Fermi level are averaged over about 0.1 eV.", "A label such as O1 counts that element's sites, in the structure's order.", "The formation energy is relative to Mn's fitted energy, distorted double hcp Am (antiferromagnetic in r²SCAN, unlike the real metal) and O₂'s fitted energy.", "Our list of phases has no other structure of this formula, so none was compared.", "Nearly all the compounds of Am from which the hull is built are copies of like elements' compounds, so a missing competing phase is likelier than usual.", "A partly filled 5f shell has several states in r²SCAN, and a calculation can end in one that is up to 0.1 eV per atom above the lowest, with another gap and another ranking of the magnetic orders. In our tests against measurement, r²SCAN bound trivalent americium too weakly, by about 0.8 eV for each Am atom, and tetravalent by 0.4. So it can make americium divalent where it really isn't.", "The moments on americium are the spins alone, without the orbital moment. In trivalent americium, the usual kind, the orbital moment cancels the spin, so americium may really have no moment.", "Americium has no stable isotope, so this crystal is radioactive.", "r²SCAN puts the filled 5f levels of americium too high and the empty ones too low, which can close a gap, and then makes its magnetic order unreliable.", "r²SCAN+U can choose the wrong magnetic order, or give one to a crystal that really has none."], "caution": "Some of these results are doubtful; see the notes after them.", "structure": {"origin_choice": 2, "cell": {"a": 10.127}, "sites": [["Mn", "16c", 0, 0, 0], ["Am", "16d", 0.5, 0.5, 0.5], ["O", "8b", 0.375, 0.375, 0.375], ["O", "48f", 0.332, 0.125, 0.125]], "relaxed_in": "r²SCAN+U (U = 1.7 eV on Mn)", "before_relaxation": {"source": "a guess, made by putting other elements into another crystal's structure, with its cell estimated from like compounds, by learned potentials and a fit to DFT's volumes", "space_group": "Fd-3m", "origin_choice": 2, "cell": {"a": 10.035}, "sites": [["Mn", "16c", 0, 0, 0], ["Am", "16d", 0.5, 0.5, 0.5], ["O", "8b", 0.375, 0.375, 0.375], ["O", "48f", 0.3251, 0.125, 0.125]]}}, "values": {"formation_energy_eV_per_atom": -2.612, "energy_above_hull_meV_per_atom": 46, "band_gap_eV": 0.0, "states_at_fermi_level_per_eV_per_atom": 0.44, "unenhanced_sommerfeld_coefficient_mJ_per_K2_per_mol_of_atoms": 1.04, "density_g_per_cm3": 9.06, "volume_Å3_per_atom": 11.8, "magnetic_order": "ferromagnetic", "kind_of_order_is_decided_in_this_method": true, "net_moment_μB_per_formula_unit": 18.0, "formation_energy_with_spin_orbit_eV_per_atom": -2.658, "band_gap_with_spin_orbit_eV": 0.0, "states_at_fermi_level_with_spin_orbit_per_eV_per_atom": 0.41, "dimensions_of_bonding": 3, "is_polar": false, "nearest_neighbours_Å": {"Mn–O": 1.97, "Am–O": 2.19}, "neighbours": {"Mn": "6 O at 1.97 Å [MnO₆ octahedron, angles 83 to 97°]", "Am": "8 O (2 at 2.19 and 6 at 2.47 Å, the nearest two 180° apart)", "O1": "4 Am at 2.19 Å", "O2": "2 Mn at 1.97 Å (130° apart) and 2 Am at 2.47 Å"}, "shortest_distances_of_other_pairs_Å": {"Mn–Mn": 3.58, "Mn–Am": 3.58, "Am–Am": 3.58}, "lowest_mixture_of_other_formulas": [{"formula": "AmO2", "space_group": "Fm-3m", "share_of_atoms": 0.545, "formation_energy_eV_per_atom": -3.191}, {"formula": "Mn2O3", "space_group": "Pbca", "share_of_atoms": 0.455, "formation_energy_eV_per_atom": -2.018, "structure_is_from": "the Materials Project"}], "energy_above_that_mixture_meV_per_atom": 46}, "notes_on_the_results": {"notes": ["Through its 6 O, Mn shares edges with 6 Am, and corners with 6 Mn (Mn–O–Mn 130°). Through its 8 O, Am shares edges with 6 Mn and 6 Am.", "The relaxed crystal is itself among the listed phases, one built by analogy with a form of Eu₂Mn₂O₇.", "The Mn ions lie on a symmetry axis and, by a rough count from the net moment, may have their d level partly filled, and no run started from a Jahn–Teller distortion that alternates from ion to ion. So r²SCAN+U could have missed a gap that needs such a distortion, or an order of the orbitals or charges.", "Occupations of the d shells' natural orbitals, out of 1 for each spin, with U = 1.7 eV on Mn: Mn, majority 0.99 × 3, 0.64 × 2 and minority 0.24 × 2, 0.08 × 2, 0.06.", "The electrons with a U may settle in several states, and this is the lowest that a search found in this cell.", "The crystal comes out as a metal with its U, which suits insulators: a U favours moments, and an order of charges or orbitals that would open a gap can be missed."]}, "run_times": {"relaxation_and_ground_state": ["r²SCAN+U single point, 16 runs (22 atoms, spin-polarised): from 14 s (3×3×3 k-mesh, light settings) to 2.8 min (4×4×4 k-mesh) on 4 vCPUs (Intel Xeon), summing to 17 min.", "r²SCAN+U single point, 7 runs (spin-polarised): from 23 s (22 atoms, 7×7×7 k-mesh) to 48 s (44 atoms, 32 k-points, light settings) on 16 vCPUs (Intel Xeon), summing to 4.1 min.", "r²SCAN+U search for the lowest filling of the orbitals, 2 runs (22 atoms, 2×2×2 k-mesh, spin-polarised, light settings): 15 to 75 s each on 4 vCPUs (Intel Xeon).", "r²SCAN+U relaxation, 2 runs (22 atoms, 6×6×6 k-mesh, spin-polarised): 81 s (6 steps) and 1.9 min (5 steps) on 16 vCPUs (Intel Xeon).", "r²SCAN+U single point with band energies, 2 runs (22 atoms, 7×7×7 k-mesh, spin-polarised): 38 s (bands at 2 k-points) and 60 s (bands at 47 k-points) on 16 vCPUs (Intel Xeon).", "r²SCAN+U single point with density of states (22 atoms, 4×4×4 k-mesh, 8×8×8 k-mesh for the density of states, spin-polarised): 24 s on 16 vCPUs (Intel Xeon).", "r²SCAN+U+SOC single point with density of states (22 atoms, 4×4×4 k-mesh, 8×8×8 k-mesh for the density of states): 5.1 min on 16 vCPUs (Intel Xeon).", "Together these used 5.1 vCPU-hours."]}}